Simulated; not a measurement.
{"formula": "NiRhPt", "space_group": "Cmcm", "property": "orbital make-up of the electronic states", "method": {"name": "r²SCAN, with Löwdin's projections of the states", "program": "our DFT code", "known_error": "In our tests on 61 crystals, our DFT code and VASP agreed within 0.05 eV on a centre and 1 point on a share nine times in ten, but another choice of orbitals often changes a share by 10 to 60% of itself, and typically moves a centre by 0.1 eV, or by 0.3 for an early metal's d and 0.7 for a metal's p."}, "notes": ["Our DFT code projects the states on free atoms' orbitals, made orthogonal by Löwdin's method, and our own script averages over energy, so counts and shares are approximate.", "A shell's centre is the mean energy of the middle 80% of its filled states, over all its element's atoms, and its marks are the means around their 10% and 90% points. Its count includes its share of the bonds, so a formally empty shell has one too.", "Energies are from the Fermi level, and states are counted down to −12 eV. A shell may have gaps between its marks, so its centre is a mean and needn't be a level. Weight in a distant band can pull a mark far out, and the centre too.", "Densities of states are of both spins, and are converged to about 5%, except beside narrow peaks and in dips. Those at the Fermi level are averaged over about 0.1 eV, so beside a steep edge they take in its tail.", "The rest of the states lies in shells that aren't named, such as most elements' outer s, or in no orbital, as between the atoms. Most metals' empty p shells aren't projected on, so their neighbours' counts and shares take in part of that weight.", "These states are calculated without spin–orbit coupling, which would split Pt 5d.", "The remaining notes are on the crystal's structure and ground state.", "The magnetic orders were compared without spin–orbit coupling, which is strong on Rh, and can change which is lowest.", "r²SCAN can give a metal moments that are too large, or that the real one lacks, and can choose the wrong order."], "values": {"filled_shells": {"Ni 3d": {"electrons_per_atom": 8.7, "centre_eV": -2.19, "lower_mark_eV": -4.4, "upper_mark_eV": -0.6}, "Rh 4d": {"electrons_per_atom": 8.3, "centre_eV": -2.68, "lower_mark_eV": -5.5, "upper_mark_eV": -0.5}, "Pt 5d": {"electrons_per_atom": 8.9, "centre_eV": -3.63, "lower_mark_eV": -5.8, "upper_mark_eV": -0.8}}, "states_at_the_fermi_level_per_eV_per_atom": 1.06, "mean_states_per_eV_per_atom_in_ranges_from_the_fermi_level": {"−1.5 to 0 eV": 1.65, "−0.3 to 0 eV": 1.45, "0 to 0.3 eV": 0.87, "0 to 1.5 eV": 0.74}, "shares_at_the_fermi_level_percent": {"Ni 3d": 38, "Rh 4d": 34, "Pt 5d": 21, "the rest": 7}, "states_at_the_fermi_level_per_eV_per_atom_of_its_element": {"Ni 3d": 1.21, "Rh 4d": 1.09, "Pt 5d": 0.67}}, "structure": {"cell": {"a": 3.818, "b": 11.048, "c": 3.813}, "sites": [["Ni", "4c", 0, 0.2485, 0.25], ["Rh", "4c", 0, 0.591, 0.25], ["Pt", "4c", 0, 0.9085, 0.25]], "relaxed_in": "r²SCAN", "starting_structure": "a calculated one from the Alexandria database"}, "ground_state": {"method": "r²SCAN", "program": "our DFT code", "energy_above_hull_meV_per_atom": 39, "magnetic_order": "ferromagnetic"}, "notes_on_the_results": {"notes": ["Within 1.5 eV of the Fermi level the density of states, per eV and atom and averaged over about 0.1 eV, is highest (1.88) at −0.95 eV. Within 1.5 eV of the Fermi level it is lowest (0.29) at the upper end of that range."]}, "run_times": {"this_property": ["Our DFT code, r²SCAN single point with density of states (6 atoms, 900 k-points, 5,508-point k-mesh for the density of states, spin-polarised): 58 s on 16 vCPUs (Intel Xeon)."]}}